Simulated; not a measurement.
{"formula": "Ca2AuN", "space_group": "Cmcm", "property": "surface energy and work function", "of": {"face": "(0 1 0)", "termination": "Au, with Ca at 1.16 Å beneath it as cut"}, "method": {"name": "r²SCAN on a slab", "program": "dft", "known_error": "In our r²SCAN tests, work functions were 0.2 eV too low on average and up to 0.7 (37 faces of 16 crystals), and five elements' mean surface energies within 21% of measurement; compounds' are untested."}, "notes": ["The surface stress is rough: in our test on one face of a metal, it went from 0.8 to 1.9 N/m with the mesh and the thickness.", "The cut breaks 23.0 Ca–Au (3.16 Å) and 11.5 Au–Au (2.86 Å) bonds per nm², for the two new faces together.", "The slab is bare and stoichiometric. A learned potential (PET-OMat) chose its cut and starting positions, from which r²SCAN relaxed it. A reconstruction may have been missed, and no other thickness was tried.", "The values leave out spin–orbit coupling."], "caution": "The crystal's structure or ground state is in some doubt; see the notes after the results.", "values": {"surface_energy_J_per_m2": 0.64, "work_function_eV": 3.99, "tensile_surface_stress_averaged_over_directions_N_per_m": 0.6, "outer_atoms_move_out_from_slab_middle_A": {"Au": -0.14}}, "structure": {"cell": {"a": 3.532, "b": 18.121, "c": 4.915}, "sites": [["Ca", "4c", 0, 0.1044, 0.25], ["Ca", "4c", 0, 0.2838, 0.25], ["Au", "4c", 0, 0.4596, 0.25], ["N", "4c", 0, 0.6933, 0.25]], "relaxed_in": "r²SCAN", "starting_structure": "a measured one from the Crystallography Open Database", "slab": {"atoms": 16, "thickness_A": 18.1, "surface_cell": {"a": 3.53, "b": 4.91, "gamma": 90.0}}}, "ground_state": {"method": "r²SCAN", "program": "dft", "energy_above_hull_meV_per_atom": 0, "magnetic_order": "none"}, "notes_on_the_results": {"notes": ["The remaining notes are on the crystal's structure and ground state.", "The ground state's bands, in r²SCAN, touch or overlap only slightly, and that functional can close a real gap."]}, "run_times": {"this_property": ["The learned potential PET-OMat, first guess at the structure, which DFT may not use (8 atoms): 7 s on 4 vCPUs (Intel Xeon).", "The learned potential PET-OMat, screening and relaxations of candidate slabs, 3 runs (at most 128 atoms): from 31 s (1 face) to 3.2 min (14 faces) on 16 vCPUs (AMD EPYC), summing to 4.3 min.", "r²SCAN relaxation in a fixed cell, 3 runs (cell with vacuum, 4 steps): from 21 s (16 atoms, 88 k-points) to 48 s (24 atoms, 44 k-points) on 16 vCPUs (AMD EPYC), summing to 1.8 min.", "r²SCAN single point, 6 runs: from 17 s (16 atoms, 176 k-points, cell with vacuum) to 52 s (24 atoms, 96 k-points, cell with vacuum) on 16 vCPUs (AMD EPYC), summing to 3.4 min.", "Together these used 2.5 vCPU-hours.", "These runs were for 3 cuts of its faces together."]}}